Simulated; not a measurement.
{"formula": "C18H10CuN4O4", "space_group": "P-1", "property": "effective masses", "method": {"name": "r²SCAN+rVV10 without spin–orbit coupling or phonons, as the bare bands' conductivity masses, averaged over each edge's carriers at 300 K", "program": "The DFT code and BoltzTraP2 26.3.1"}, "notes": ["A carrier's mass is the harmonic mean over directions.", "The distance to the next band is the least at one k-point, among the states within 0.1 eV of the edge.", "The moments are held in their order, which a real crystal may have lost at 300 K. Another order, even of nearly the same energy, can halve or double a heavy mass.", "Values are capped at 50 mₑ. A heavier mass is only rough, and the interpolation's noise can make it far too light.", "Coordinates of k are in the reciprocal axes of the conventional cell.", "The remaining notes are on the crystal's structure and ground state.", "r²SCAN binds monovalent Cu in oxides too weakly against divalent Cu and the metal, by about 0.1 eV for each Cu atom in our test against measurement. So it makes Cu₂O unstable against CuO and Cu, though the real one is stable.", "Without a U, the gap in r²SCAN+rVV10 of a compound with moments on an open d shell can be several times too narrow.", "r²SCAN+rVV10 can choose the wrong magnetic order, or give one to a crystal that really has none."], "caution": "Some of these results are doubtful; see the notes after them.", "values": {"electron_mass_mₑ": "over 50", "electron_masses_by_direction_mₑ": {"at 21° from [011]": "over 50", "at 8° from [01−1]": "over 50", "at 2° from the normal to the bc plane": "over 50"}, "electron_mass_within_layers_mₑ": "over 50", "electron_density_of_states_mass_mₑ": 20, "effective_density_of_conduction_states_at_300_K_per_cm3": 2.2e+21, "conduction_bottom_at": "zone-boundary point k = (0.5, −0.5, 0)", "distance_to_the_next_conduction_band_of_its_spin_eV": 0.51, "hole_mass_mₑ": 16, "hole_masses_by_direction_mₑ": {"along [110]": 5.5, "at 11° from [1−10]": "over 50", "normal to the ab plane": "over 50"}, "hole_mass_within_layers_mₑ": 11, "hole_density_of_states_mass_mₑ": 14, "effective_density_of_valence_states_at_300_K_per_cm3": 1.2e+21, "valence_top_at": "zone-boundary point k = (0.5, −0.5, 0.5)", "distance_to_the_next_valence_band_of_its_spin_eV": 0.03}, "structure": {"cell": {"a": 6.726, "b": 8.203, "c": 13.699, "alpha": 103.65, "beta": 95.37, "gamma": 93.64}, "sites": [["Cu", "2i", 0.0989, 0.5311, 0.4053], ["C", "2i", 0.0162, 0.5798, 0.8034], ["C", "2i", 0.0199, 0.1969, 0.4484], ["C", "2i", 0.0175, 0.0829, 0.5174], ["C", "2i", 0.0306, 0.7187, 0.9834], ["C", "2i", 0.0506, 0.8504, 0.1502], ["C", "2i", 0.1266, 0.0752, 0.8688], ["C", "2i", 0.1148, 0.6097, 0.9012], ["C", "2i", 0.1488, 0.2071, 0.0354], ["C", "2i", 0.169, 0.3492, 0.2151], ["C", "2i", 0.2567, 0.4128, 0.7361], ["C", "2i", 0.2518, 0.2416, 0.137], ["C", "2i", 0.2908, 0.5313, 0.9145], ["C", "2i", 0.3614, 0.4304, 0.8317], ["C", "2i", 0.3795, 0.7953, 0.406], ["C", "2i", 0.4295, 0.1721, 0.1622], ["C", "2i", 0.4242, 0.3259, 0.3346], ["C", "2i", 0.485, 0.7847, 0.7385], ["C", "2i", 0.4976, 0.043, 0.5477], ["O", "2i", 0.0197, 0.8547, 0.6435], ["O", "2i", 0.0721, 0.356, 0.4938], ["O", "2i", 0.32, 0.7094, 0.4671], ["O", "2i", 0.338, 0.7555, 0.3128], ["N", "2i", 0.0885, 0.4847, 0.7221], ["N", "2i", 0.1286, 0.7479, 0.0768], ["N", "2i", 0.2261, 0.1028, 0.9599], ["N", "2i", 0.2558, 0.3901, 0.3113], ["H", "2i", 0.0442, 0.1373, 0.5982], ["H", "2i", 0.1848, -0.0091, 0.8067], ["H", "2i", 0.1293, 0.8743, 0.2258], ["H", "2i", 0.3114, 0.3396, 0.6689], ["H", "2i", 0.3667, 0.5535, 0.9903], ["H", "2i", 0.3462, 0.8313, 0.7144], ["H", "2i", 0.4109, -0.009, 0.5979], ["H", "2i", 0.4961, 0.0867, 0.1036], ["H", "2i", 0.497, 0.3666, 0.8371], ["H", "2i", 0.4885, 0.36, 0.4131]], "relaxed_in": "r²SCAN+rVV10", "starting_structure": "a measured one from the Crystallography Open Database"}, "ground_state": {"method": "r²SCAN+rVV10", "program": "dft", "energy_above_hull_meV_per_atom": 247, "magnetic_order": "antiferromagnetic"}, "notes_on_the_results": {"notes": ["The conduction band comes within 0.02 eV of its bottom at the zone-boundary point k = (0, 0, 0.5) too.", "Electrons, whose edge lies at the zone-boundary point k = (0.5, −0.5, 0): 570 mₑ at 21° from [011], 1300 at 8° from [01−1] and 2900 at 2° from the normal to the bc plane, with a harmonic mean of 1000. Within the layers the mass runs from 820 mₑ at 6° from b to 2800 at 9° from the normal to the bc plane, with a harmonic mean of 1300. Their band comes within 0.02 eV of that edge at the zone-boundary point k = (0, 0, 0.5), where the gap counts as direct. Their density-of-states mass, with all bands and valleys, is 19.9 mₑ. At the edge's own wavevector, the next band of its spin lies 0.54 eV higher. Among the states within 0.1 eV of the edge, that vertical distance falls to about 0.51 eV.", "The valence band comes within 0.02 eV of its top at the zone-boundary point k = (0, 0, 0.5) too.", "Holes, whose edge lies at the zone-boundary point k = (0.5, −0.5, 0.5): 5.47 mₑ along [110], 190 at 11° from [1−10] and 2100 normal to the ab plane, with a harmonic mean of 15.9. Within the layers the mass runs from 5.47 mₑ along [110] to 190 at 11° from [1−10], with a harmonic mean of 10.6, or 9.86 with the heavier counted as 50. Their band comes within 0.02 eV of that edge at the zone-boundary point k = (0, 0, 0.5), where the gap counts as direct. Their density-of-states mass, with all bands and valleys, is 13.5 mₑ. At the edge's own wavevector, the next band of its spin lies 0.16 eV lower. Among the states within 0.1 eV of the edge, that vertical distance falls to about 0.03 eV.", "HSE06 puts the conduction bottom at zone-boundary point k = (0.5, 0, −0.5), so the electrons' masses may differ from these.", "HSE06 puts the valence top at Γ, so the holes' masses may differ from these.", "The gap of these bands, 1.67 eV, is well under HSE06's, 3.56, but HSE06 can overstate the gaps of such compounds, so either may be the nearer.", "The remaining notes are on the crystal's structure and ground state.", "The crystal's relaxation moved far from the starting structure."], "on_the_method": {"known_error": "We have no test on magnets or on bands as narrow as its electrons' and holes', whose masses depend strongly on the functional, and whose real carriers often hop as small polarons."}}, "run_times": {"this_property": ["r²SCAN+rVV10 single point with band energies, 5 runs (74 atoms, 64 k-points, spin-polarised): from 95 s (bands at 1 k-point) to 8.0 min (bands at 320 k-points) on 16 vCPUs (AMD EPYC), summing to 25 min.", "BoltzTraP2, band interpolation and Boltzmann transport (74 atoms, 12 bands, 241 irreducible k-points): 4 s on 4 vCPUs (AMD EPYC).", "Together these used 6.6 vCPU-hours."]}}